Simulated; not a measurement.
{"film": "amorphous silicon oxycarbide with 9% C and no H", "gas": "Xe", "method": "Plane-wave PAW DFT in VASP 6.6.1, at Γ, in fixed periodic cells with one neutral molecule or atom of the gas. The learned potential PET-MAD-S 1.6, with D3, proposed the sites and paths, and chose the optimiser's steps. Any structure here was then relaxed on r²SCAN+rVV10's own forces, with a cutoff of 400 eV and VASP's standard PAW datasets for most non-metals. Those settings also gave the vibrations, and leave multiple bonds such as N₂'s about 1% too long. Energies are single points at those structures, with more accurate datasets and a cutoff of 600 eV, in r²SCAN+rVV10, rev-vdW-DF2, PBE0-D3(BJ) and r²SCAN. The last lacks long-range dispersion, and any of them may prefer another site or path than the first's. Spin is assumed to be absent. Energies have no zero-point or thermal term, unless they say so.", "cells": "The film is modelled by 5 periodic cells, with no surface, which were chosen from 12 for a low energy and a wide gap. Each was built from chosen groups, with no dangling bond, by Wooten, Winer and Weaire's bond switching on our own rough springs, at a chosen 2.3 g/cm³, so its chemistry is assumed, and a deposited film has more defects. The learned potential PET-MAD-S 1.6 then relaxed each, with or without a brief anneal, and kept whichever of 50 or more local disturbances lowered it, and r²SCAN+rVV10 relaxed it to zero stress. This case tried 5 of them, with their atoms relaxed again in VASP.", "check_against_measurements": "This case has no verdict of its own. r²SCAN+rVV10's medians, with zero-point energy, were compared with measurements by marks that were set beforehand. For He, Ne, H₂, O₂, Ar and N₂ in plain, melt-quenched amorphous SiO₂ they're 0.07 eV from silica glass's heats of solution on average, and five bind too strongly. That passes the mark of 0.1 eV, but is 64% of their mean size, so it shows little more than that they're small. SiO₂ of ordinary density that was built by bond switching does the same.", "known_errors": "These are in r²SCAN+rVV10, with percentages of the values' mean size. A case's cells scatter by 0.12 eV (33%) on average, as a standard deviation, so a median of five is itself rough. In cells of 22 films, nearly all of light elements, eight k-points, relaxing at the final settings, or single points in a second code (our DFT code) each moved the value by at most 0.006 eV (under 2%) on average, as did eight copies of the cell with one molecule, in the learned potential. A harder search from another seed found a site more than 0.05 eV lower in 1 of 30 cells, by 0.38 eV (57% of that one).", "film_alone": {"atoms_in_a_cell": {"Si": 42, "C": 10, "O": 64}, "density_g_per_cm3": 2.39, "median_gap_at_Γ_eV": {"r²SCAN+rVV10": 5.06, "rev-vdW-DF2": 4.44, "PBE0-D3(BJ)": 6.71, "r²SCAN": 5.12}}, "definitions": "A cell's energy of solution is that of moving one molecule or atom from the vacuum to the lowest site found in that cell, and is negative where it binds. The gas has to stay whole, with no new covalent bond, though it may bind to a metal's ion, and H₂O, NH₃, HF and H₂ to any cation. The potential relaxed it from dozens of starts in each cell, and r²SCAN+rVV10 from the lowest few of those. A real film also has rare sites that cells so small lack, which could hold the first of a gas more tightly. The gas's vibrations are harmonic, with the film held. One whose force constant is negative or under 0.05 eV/Å² is listed as soft, and is raised to that wherever it's used. The film's strain energy is that of its atoms as they stand, with the gas taken away, minus the relaxed film's. Two of the film's atoms count as bonded up to 0.33 Å beyond their covalent radii's sum, but not a metal to a metal, Si or Ge, nor two cations that only share an edge. A bond is listed as broken or made only if their distance also changes by more than 0.5 Å.", "cells_with_a_value": 5, "median_energy_of_solution_eV": {"r²SCAN+rVV10": -0.42, "rev-vdW-DF2": -0.4, "PBE0-D3(BJ)": -0.46, "r²SCAN": -0.07}, "methods_with_dispersion_agree": {"on_the_sign": true, "spread_eV": 0.06, "as_a_percent_of_r²SCAN+rVV10's": 14}, "r²SCAN+rVV10's_median_with_the_gas's_zero-point_energy_eV": -0.41, "by_cell": {"cell 1": {"energy_above_the_free_gas_eV": {"r²SCAN+rVV10": -0.43, "rev-vdW-DF2": -0.4, "PBE0-D3(BJ)": -0.47, "r²SCAN": -0.06}, "r²SCAN+rVV10": {"zero-point_energy_above_the_free_gas's_eV": 0.01, "gas's_wavenumbers_per_cm": [30, 40, 50], "nearest_contacts_Å": "Xe···O 3.49, Xe···O 3.51, Xe···O 3.54, Xe···O 3.67, Xe···O 3.72, Xe···O 3.76", "gas's_Bader_charge": 0.04, "from_its_centre_to_the_untouched_film's_nearest_atom_Å": 3.46, "film's_largest_move_Å": "O 0.03", "film's_strain_energy_eV": 0.0, "film's_bonds_changed": "none", "film's_atoms_within_4_Å_of_that_centre": "O -2.92 0.43 -1.86; O 2.53 -1.45 1.96; O 2.51 0.00 -2.49; O -2.94 2.19 0.20; O -1.47 0.87 3.30; O 0.13 3.71 -0.64; O -0.76 -3.68 -0.31; O 2.78 1.18 2.46; O 3.85 0.72 -0.29; O 1.05 -0.17 3.78"}}, "cell 2": {"energy_above_the_free_gas_eV": {"r²SCAN+rVV10": -0.39, "rev-vdW-DF2": -0.38, "PBE0-D3(BJ)": -0.44, "r²SCAN": -0.07}, "r²SCAN+rVV10": {"zero-point_energy_above_the_free_gas's_eV": 0.01, "gas's_wavenumbers_per_cm": [20, 30, 40], "nearest_contacts_Å": "Xe···O 3.57, Xe···O 3.58, Xe···O 3.65, Xe···O 3.66, Xe···O 3.71, Xe···O 3.80", "gas's_Bader_charge": 0.03, "from_its_centre_to_the_untouched_film's_nearest_atom_Å": 3.56, "film's_largest_move_Å": "O 0.02", "film's_strain_energy_eV": 0.0, "film's_bonds_changed": "none", "film's_atoms_within_4_Å_of_that_centre": "O -2.17 2.20 -1.80; O 1.53 -0.46 -3.21; O -1.82 0.03 3.16; O 0.79 0.60 3.52; O -0.24 -2.77 -2.45; O 0.53 -3.76 -0.05; O 3.54 0.22 -1.48; O -2.02 -3.42 0.30"}}, "cell 3": {"energy_above_the_free_gas_eV": {"r²SCAN+rVV10": -0.39, "rev-vdW-DF2": -0.37, "PBE0-D3(BJ)": -0.43, "r²SCAN": -0.05}, "r²SCAN+rVV10": {"zero-point_energy_above_the_free_gas's_eV": 0.01, "gas's_wavenumbers_per_cm": [20, 30, 60], "nearest_contacts_Å": "Xe···O 3.47, Xe···O 3.55, Xe···O 3.64, Xe···O 3.65, Xe···O 3.67, Xe···O 3.69", "gas's_Bader_charge": 0.03, "from_its_centre_to_the_untouched_film's_nearest_atom_Å": 3.43, "film's_largest_move_Å": "O 0.04", "film's_strain_energy_eV": 0.0, "film's_bonds_changed": "none", "film's_atoms_within_4_Å_of_that_centre": "O 1.62 2.66 -1.53; O -0.09 -2.48 2.54; O 2.72 2.26 0.86; O -3.50 -0.70 0.75; O -2.31 -2.57 -1.22; O 0.84 2.30 2.76; O -0.70 -3.64 0.44; O 3.06 -0.43 2.22; O -0.59 -0.45 3.92; O -3.15 1.90 1.55"}}, "cell 4": {"energy_above_the_free_gas_eV": {"r²SCAN+rVV10": -0.42, "rev-vdW-DF2": -0.43, "PBE0-D3(BJ)": -0.49, "r²SCAN": -0.1}, "r²SCAN+rVV10": {"zero-point_energy_above_the_free_gas's_eV": 0.0, "gas's_wavenumbers_per_cm": [20, 20, 40], "nearest_contacts_Å": "Xe···O 3.56, Xe···O 3.60, Xe···O 3.69, Xe···O 3.82, Xe···O 3.90, Xe···O 3.94", "gas's_Bader_charge": 0.03, "from_its_centre_to_the_untouched_film's_nearest_atom_Å": 3.55, "film's_largest_move_Å": "O 0.01", "film's_strain_energy_eV": 0.0, "film's_bonds_changed": "none", "film's_atoms_within_4_Å_of_that_centre": "O -0.22 -3.36 1.15; O -0.28 3.59 -0.11; O 1.54 -2.28 -2.46; O -3.75 -0.22 -0.70; O 3.73 0.35 -1.08; O 1.17 0.42 3.74"}}, "cell 5": {"energy_above_the_free_gas_eV": {"r²SCAN+rVV10": -0.42, "rev-vdW-DF2": -0.4, "PBE0-D3(BJ)": -0.46, "r²SCAN": -0.07}, "r²SCAN+rVV10": {"zero-point_energy_above_the_free_gas's_eV": 0.01, "gas's_wavenumbers_per_cm": [20, 40, 50], "nearest_contacts_Å": "Xe···O 3.46, Xe···O 3.52, Xe···O 3.56, Xe···O 3.69, Xe···O 3.74, Xe···O 3.81", "gas's_Bader_charge": 0.04, "from_its_centre_to_the_untouched_film's_nearest_atom_Å": 3.45, "film's_largest_move_Å": "O 0.12", "film's_strain_energy_eV": 0.0, "film's_bonds_changed": "none", "film's_atoms_within_4_Å_of_that_centre": "O 1.18 3.23 0.36; O 1.22 -2.14 -2.52; O -1.85 -1.99 2.30; O 1.94 1.83 2.55; O -3.39 -1.57 0.15; O -1.13 -1.04 -3.49; O 0.66 -3.80 -0.49; Si -3.27 -1.37 1.75; O -3.35 2.06 0.41; O -3.33 0.18 2.18"}}}, "run_times": ["r²SCAN+rVV10 relaxation and vibrations of the free gas, in VASP (1 atoms): 48 s on 16 vCPUs (AMD EPYC).", "single points in r²SCAN+rVV10, then rev-vdW-DF2, then r²SCAN, then PBE0-D3(BJ), in VASP, 16 runs (1 to 117 atoms): 169 to 2,470 s each on 16 vCPUs (AMD EPYC, Intel Xeon).", "r²SCAN+rVV10 relaxation of the film alone, in VASP, 9 runs (116 atoms): 166 to 660 s each on 16 vCPUs (AMD EPYC, Intel Xeon).", "the search for sites and paths with the learned potential PET-MAD-S 1.6, 5 runs (117 atoms): 1,002 to 1,447 s each on 16 vCPUs (AMD EPYC).", "r²SCAN+rVV10 relaxation of the gas at a site, in VASP, 15 runs (117 atoms): 146 to 452 s each on 16 vCPUs (AMD EPYC, Intel Xeon).", "r²SCAN+rVV10 search for the saddle at a top, in VASP, 5 runs (117 atoms): 346 to 1,164 s each on 16 vCPUs (AMD EPYC, Intel Xeon).", "r²SCAN+rVV10 relaxations from both sides of the highest top, in VASP, 5 runs (117 atoms): 1,354 to 2,565 s each on 16 vCPUs (AMD EPYC, Intel Xeon).", "single points in r²SCAN+rVV10, in VASP, 10 runs (116 atoms): 271 to 451 s each on 16 vCPUs (AMD EPYC, Intel Xeon).", "r²SCAN+rVV10 vibrations of the gas in the held film, in VASP, 10 runs (117 atoms): 472 to 754 s each on 16 vCPUs (AMD EPYC, Intel Xeon)."]}